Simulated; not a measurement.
{"formula": "HoRe2", "space_group": "P6_3/mmc", "property": "shifts of the vibrations at Γ with pressure", "method": {"name": "harmonic modes at Γ, from force constants by perturbation theory in r²SCAN, in cells with 2% less and more volume, with the shape and atoms relaxed", "program": "Our DFT code, with our own scripts for the modes and their slopes", "known_error": "In our only test on a metal, Sb, the slope was nearly twice the measured one, while in 14 insulators without moments, half of 62 measured slopes, all under 10 cm⁻¹ per GPa, were met within 0.4."}, "notes": ["A Grüneisen parameter is −d ln ν/d ln V, and a slope is that times the frequency over the bulk modulus, both at zero pressure and 0 K.", "In our tests, two codes' Grüneisen parameters differed by up to 0.15 for lines above 170 cm⁻¹, and mostly by up to 0.4 for those from 90 to 150, and none under 90 was compared. For a line near 90 cm⁻¹ that pressure softens fast, they were −5.9 and −4.4.", "In our tests on 20 non-magnetic metals in r²SCAN, 1.5 times the k-points along each axis changed the highest line's Grüneisen parameter by 3% or less in 18, and by 10 and 14% in the other two.", "The k-points can move a metal's low modes far: in our tests a denser mesh raised one by half in one metal, and made a large imaginary one real in another.", "Our tests of these vibrations against measurement had no crystal with a partly filled 4f shell in the core.", "The values leave out spin–orbit coupling.", "The remaining notes are on the crystal's structure and ground state.", "Ho is calculated as trivalent, with its 4f electrons held in the core, so their moment and levels are left out. Its PAW file is pslibrary's, regenerated with an added f projector that was set by agreement with VASP.", "The ground state's values with spin–orbit coupling are our DFT code's without it, plus the changes that VASP finds in r²SCAN, since our DFT code can't add it with our PAW files that hold 4f electrons in the core."], "caution": "Some of these results are doubtful; see the notes after them.", "structure": {"cell": {"a": 5.382, "c": 8.773}, "sites": [["Ho", "4f", "1/3", "2/3", 0.0617], ["Re", "2a", 0, 0, 0], ["Re", "6h", 0.8291, 0.6582, 0.25]], "relaxed_in": "r²SCAN", "starting_structure": "a calculated one from the Materials Project"}, "values": {"highest_mode_slope_cm-1_per_GPa": 2.7, "highest_mode_gruneisen_parameter": 2.66, "least_gruneisen_parameter_of_modes_from_50_cm-1": 0.0, "modes": [{"frequency_cm-1": 74, "symmetry": "E2u", "allowed_in": "neither Raman nor infrared", "gruneisen_parameter": 1.4, "slope_cm-1_per_GPa": 0.5, "kinetic_energy_and_motion": "Ho 69%, Re 31%"}, {"frequency_cm-1": 77, "symmetry": "B2u", "allowed_in": "neither Raman nor infrared", "gruneisen_parameter": 7.8, "slope_cm-1_per_GPa": 2.7, "kinetic_energy_and_motion": "Re 96%"}, {"frequency_cm-1": 80, "symmetry": "E2g", "allowed_in": "Raman", "gruneisen_parameter": 1.1, "slope_cm-1_per_GPa": 0.4, "kinetic_energy_and_motion": "Re 93%"}, {"frequency_cm-1": 112, "symmetry": "E1u", "allowed_in": "infrared", "gruneisen_parameter": 2.5, "slope_cm-1_per_GPa": 1.3, "kinetic_energy_and_motion": "Re 61%, Ho 39%"}, {"frequency_cm-1": 120, "symmetry": "B1g", "allowed_in": "neither Raman nor infrared", "gruneisen_parameter": 1.3, "slope_cm-1_per_GPa": 0.7, "kinetic_energy_and_motion": "Ho 86%"}, {"frequency_cm-1": 121, "symmetry": "E2g", "allowed_in": "Raman", "gruneisen_parameter": 2.3, "slope_cm-1_per_GPa": 1.3, "kinetic_energy_and_motion": "Re 62%, Ho 38%"}, {"frequency_cm-1": 124, "symmetry": "E1g", "allowed_in": "Raman", "gruneisen_parameter": 1.2, "slope_cm-1_per_GPa": 0.7, "kinetic_energy_and_motion": "Re 93%"}, {"frequency_cm-1": 126, "symmetry": "A2u", "allowed_in": "infrared", "gruneisen_parameter": 2.0, "slope_cm-1_per_GPa": 1.1, "kinetic_energy_and_motion": "Ho 58%, Re 42%"}, {"frequency_cm-1": 141, "symmetry": "B1g", "allowed_in": "neither Raman nor infrared", "gruneisen_parameter": 1.9, "slope_cm-1_per_GPa": 1.2, "kinetic_energy_and_motion": "Re 86%"}, {"frequency_cm-1": 141, "symmetry": "B1u", "allowed_in": "neither Raman nor infrared", "gruneisen_parameter": 0.0, "slope_cm-1_per_GPa": 0.0, "kinetic_energy_and_motion": "Re 100%"}, {"frequency_cm-1": 141, "symmetry": "A1g", "allowed_in": "Raman", "gruneisen_parameter": 1.2, "slope_cm-1_per_GPa": 0.8, "kinetic_energy_and_motion": "Ho 98%"}, {"frequency_cm-1": 142, "symmetry": "B2u", "allowed_in": "neither Raman nor infrared", "gruneisen_parameter": 1.5, "slope_cm-1_per_GPa": 1.0, "kinetic_energy_and_motion": "Ho 94%"}, {"frequency_cm-1": 142, "symmetry": "E2u", "allowed_in": "neither Raman nor infrared", "gruneisen_parameter": 0.5, "slope_cm-1_per_GPa": 0.3, "kinetic_energy_and_motion": "Re 89%"}, {"frequency_cm-1": 144, "symmetry": "E1g", "allowed_in": "Raman", "gruneisen_parameter": 1.4, "slope_cm-1_per_GPa": 0.9, "kinetic_energy_and_motion": "Ho 93%"}, {"frequency_cm-1": 148, "symmetry": "E1u", "allowed_in": "infrared", "gruneisen_parameter": 1.5, "slope_cm-1_per_GPa": 1.0, "kinetic_energy_and_motion": "Re 100%"}, {"frequency_cm-1": 148, "symmetry": "A2g", "allowed_in": "neither Raman nor infrared", "gruneisen_parameter": 0.2, "slope_cm-1_per_GPa": 0.1, "kinetic_energy_and_motion": "Re 100%"}, {"frequency_cm-1": 157, "symmetry": "E2u", "allowed_in": "neither Raman nor infrared", "gruneisen_parameter": 2.1, "slope_cm-1_per_GPa": 1.5, "kinetic_energy_and_motion": "Re 80%, Ho 20%"}, {"frequency_cm-1": 161, "symmetry": "E1u", "allowed_in": "infrared", "gruneisen_parameter": 2.2, "slope_cm-1_per_GPa": 1.6, "kinetic_energy_and_motion": "Re 70%, Ho 30%"}, {"frequency_cm-1": 164, "symmetry": "E2g", "allowed_in": "Raman", "gruneisen_parameter": 2.0, "slope_cm-1_per_GPa": 1.5, "kinetic_energy_and_motion": "Ho 55%, Re 45%"}, {"frequency_cm-1": 174, "symmetry": "A2u", "allowed_in": "infrared", "gruneisen_parameter": 2.83, "slope_cm-1_per_GPa": 2.2, "kinetic_energy_and_motion": "Re 89%"}, {"frequency_cm-1": 210, "symmetry": "A1g", "allowed_in": "Raman", "gruneisen_parameter": 2.61, "slope_cm-1_per_GPa": 2.5, "kinetic_energy_and_motion": "Re 98%"}, {"frequency_cm-1": 222, "symmetry": "B2u", "allowed_in": "neither Raman nor infrared", "gruneisen_parameter": 2.66, "slope_cm-1_per_GPa": 2.7, "kinetic_energy_and_motion": "Re 99%"}], "bulk_modulus_GPa": 219, "percent_change_of_axes_for_1_percent_of_volume": {"a": 0.33, "c": 0.34}}, "ground_state": {"method": "r²SCAN", "program": "our DFT code", "energy_above_hull_meV_per_atom": 0, "magnetic_order_without_4f_moments": "none"}, "notes_on_the_results": {"notes": ["If it's really a metal, free electrons largely hide the infrared lines.", "A separate calculation of its harmonic spectrum, by frozen waves, found no imaginary mode at its own wavevectors."]}, "run_times": {"this_property": ["Our DFT code, r²SCAN relaxation in a fixed cell, 5 runs (12 atoms, 486 k-points): from 15 s (1 step) to 31 s (3 steps) on 16 vCPUs (Intel Xeon), summing to 1.9 min.", "Our DFT code, r²SCAN DFPT Γ-point phonons with their ground state, 3 runs (12 atoms, 486 k-points): 14 to 15 min each on 16 vCPUs (Intel Xeon), summing to 44 min.", "Together these used 12 vCPU-hours."]}}